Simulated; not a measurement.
{"formula": "Rb2AgInF6", "space_group": "Fm-3m", "property": "refractive index and optical absorption", "method": {"name": "r²SCAN by independent particles, moved to HSE06's gap, without excitons, local fields, phonons or spin–orbit coupling", "program": "dft", "known_error": "In our tests on 54 crystals with direct gaps over 1.2 eV, it missed the refractive index measured below the gap by 3% on average, while Abbe numbers were about a quarter too high, and absorption near the edge was often only half the measured."}, "notes": ["The onsets share the error of HSE06's gap. In our tests on 80 compounds of Cu or Ag, HSE06 missed the measured gap by 0.35 eV on average, and was usually too narrow.", "The remaining notes are on the crystal's structure and ground state.", "r²SCAN puts Cu's and Ag's filled d levels too high, so such a compound's gap is typically 1 to 2 eV too narrow, and can close."], "values": {"refractive_index_at_long_wavelengths": 1.51, "electronic_permittivity": 2.28, "refractive_index_at_589_nm": 1.52, "abbe_number": 54, "onset_of_direct_absorption_at_1_per_μm_eV": 4.47, "onset_above_band_gap_eV": 0.74, "onset_of_direct_absorption_at_10_per_μm_eV": 6.8, "direct_absorption_at_589_nm_per_μm": 0, "efficiency_of_an_ideal_solar_cell_0.5_μm_thick_by_direct_absorption_percent": 0.0}, "structure": {"cell": {"a": 8.918}, "sites": [["Rb", "8c", 0.25, 0.25, 0.25], ["Ag", "4a", 0, 0, 0], ["In", "4b", 0.5, 0.5, 0.5], ["F", "24e", 0.2675, 0, 0]], "relaxed_in": "r²SCAN", "starting_structure": "a calculated one from the Materials Project"}, "ground_state": {"method": "r²SCAN", "program": "dft", "energy_above_hull_meV_per_atom": 0, "magnetic_order": "none"}, "notes_on_the_results": {"notes": ["Every transition is moved up by 1.38 eV, which makes the least direct gap 3.73 eV, as in HSE06. That is also its band gap.", "The transition across r²SCAN's least direct gap, at Γ, is forbidden or nearly so: its Kane energy 2|p|²/m is under 0.01 eV. No transition at that point up to 3.0 eV higher has a mean Kane energy of 1 eV.", "Direct absorption that is under 1 per μm, but can still matter in a thick piece, begins at the least direct gap of 3.73 eV.", "Up to 11 eV, the mean ε₂, smoothed by 0.1 eV, has a peak of 1.3 at 9.7 eV."]}, "run_times": {"this_property": ["HSE06 single point (10 atoms, 4×4×4 k-mesh): 10 s on 16 vCPUs (AMD EPYC).", "r²SCAN single point with independent-particle optics (10 atoms, 5×5×5 k-mesh, 82 bands, k·p interpolation between the k-points): 19 s on 4 vCPUs (AMD EPYC).", "r²SCAN single point with independent-particle optics (10 atoms, 5×5×5 k-mesh, 1 k-point for the optics, 16 empty bands): 7 s on 4 vCPUs (AMD EPYC).", "Together these used 4.4 vCPU-minutes."]}}